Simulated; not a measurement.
{"formula": "CaAg2Au", "space_group": "P2_1/c", "property": "Bader charges", "method": {"name": "r²SCAN, with Bader's analysis of the density", "program": "our DFT code", "known_error": "In our tests on over 100 crystals, our DFT code's and VASP's mean charges of an element differed by 0.01 e in the median, and by about 0.3 e at most, in perchlorates, where our DFT code's match a calculation with all the electrons."}, "notes": ["A Bader charge is not an oxidation state: in a salt it's usually smaller, and in an alloy it also counts how the atoms share the space.", "Our own script averages the atoms' charges, and gives any maximum of the density on a bond between two like atoms of a non-metal or metalloid to those atoms.", "Electrons between the atoms, as in an electride, count as an atom's unless the density has a maximum there.", "The values leave out spin–orbit coupling."], "values": {"mean_charges_e": {"Ca": 1.43, "Ag": -0.28, "Au": -0.86}, "mean_basin_volumes_Å3": {"Ca": 13.9, "Ag": 21.8, "Au": 26.9}}, "structure": {"cell": {"a": 5.343, "b": 8.486, "c": 8.899, "beta": 123.26}, "sites": [["Ca", "4e", 0.1387, 0.0755, 0.2477], ["Ag", "4e", 0.2682, 0.0813, 0.6548], ["Ag", "4e", 0.4199, 0.1492, 0.023], ["Au", "4e", 0.2122, 0.7474, 0.6101]], "relaxed_in": "r²SCAN", "starting_structure": "a calculated one from the Alexandria database"}, "ground_state": {"method": "r²SCAN", "program": "our DFT code", "energy_above_hull_meV_per_atom": 43, "magnetic_order": "none"}, "run_times": {"this_property": ["Our DFT code, r²SCAN single point with Bader charges (16 atoms, 270 k-points): 56 s on 16 vCPUs (Intel Xeon)."]}}